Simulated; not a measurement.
{"formula": "Cr6Rh5Pt", "space_group": "Immm", "property": "plasma frequency and Fermi velocity", "method": {"name": "r²SCAN", "program": "The DFT code and BoltzTraP2 26.3.1", "known_error": "In our tests on 28 metals, its plasma frequencies missed the measured ones by 13% in the median and were mostly too high, most of all in the magnets Fe and FeSn, at 1.7 and 2.6 times the measured."}, "notes": ["BoltzTraP2 interpolated the bands from 14880 irreducible k-points. The sums over the Fermi surface are at 300 K, without spin–orbit coupling. The plasma frequency is Drude's, unscreened. All electrons are taken to have one mean free path λ, which isn't calculated. Correlations that make electrons heavier are left out.", "These are the figures of the magnetic order that is given, and can change much with that order.", "The remaining notes are on the crystal's structure and ground state.", "r²SCAN puts the magnetic metals Cr, Fe and Co too low in energy beside many of their compounds, so one that has been made can seem unstable, most of all where that element is among its competing phases.", "r²SCAN can give a metal moments that are too large, or that the real one lacks, and can choose the wrong order.", "r²SCAN's large moments on Cr made several metals' volumes over 5% too large in our tests."], "structure": {"cell": {"a": 3.852, "b": 7.393, "c": 11.566}, "sites": [["Cr", "4g", 0, 0.2467, 0], ["Cr", "8l", 0, 0.2519, 0.3326], ["Rh", "2b", 0, 0.5, 0.5], ["Rh", "4i", 0, 0, 0.1672], ["Rh", "4j", 0.5, 0, 0.3324], ["Pt", "2c", 0.5, 0.5, 0]], "relaxed_in": "r²SCAN", "starting_structure": "a calculated one from the Alexandria database"}, "values": {"plasma_frequency_eV": 4.66, "rms_fermi_velocity_1e5_m_per_s": 3.31, "resistivity_times_mean_free_path_1e-16_ohm_m2": 8.32, "lowest_plasma_frequency_eV": 4.5, "highest_plasma_frequency_eV": 4.77, "resistivity_times_mean_free_path_along_best_axis_1e-16_ohm_m2": 7.74, "resistivity_times_mean_free_path_along_worst_axis_1e-16_ohm_m2": 8.91}, "ground_state": {"method": "r²SCAN", "program": "dft", "energy_above_hull_meV_per_atom": 5, "magnetic_order": "antiferromagnetic"}, "notes_on_the_results": {"notes": ["The plasma frequency is 4.77 eV along a, 4.71 along b and 4.50 along c, with a root mean square of 4.66. On their own k-mesh, these sums have 1.04 states per eV and atom at the Fermi level.", "The resistivity times λ is 7.74 × 10⁻¹⁶ Ω m² along a, 8.39 along b and 8.91 along c, with a harmonic mean of 8.32."]}, "run_times": {"this_property": ["r²SCAN single point with band energies, 115 runs (24 atoms, 270 k-points, spin-polarised): from 41 s (bands at 50 k-points) to 3.7 min (bands at 236 k-points) on 16 vCPUs, summing to 3.5 h.", "BoltzTraP2, band interpolation and Boltzmann transport, 5 runs (24 atoms): from 6 s (42 bands, 50 irreducible k-points) to 34 s (44 bands, 1,998 irreducible k-points) on 4 vCPUs (Intel Xeon), summing to 67 s.", "BoltzTraP2, band interpolation and Boltzmann transport, 2 runs (24 atoms, 44 bands): 2.4 min (5,304 irreducible k-points) and 20 min (14,880 irreducible k-points) on 32 vCPUs (AMD EPYC).", "Together these used 68 vCPU-hours."]}}